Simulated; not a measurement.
{"formula": "LaAu3(CN)6·3H2O", "space_group": "P6_3/mcm", "property": "refractive index and optical absorption", "method": {"name": "r²SCAN with spin–orbit coupling, by independent particles, with the shift that would give HSE06's gap without the coupling, and without excitons, local fields or phonons", "program": "dft", "known_error": "In our tests it missed 15 measured gaps of compounds of Tl, Pb or Bi by 0.4 eV on average, mostly too low, and eight refractive indices were 4% too high."}, "notes": ["Each transition is smeared by 0.1 eV, which limits how well an onset is placed.", "Local fields, which are strong in a molecule or a molecular ion, would lower the index most along its bonds, and can halve the birefringence, though they hardly changed a carbonate's. r²SCAN misplaces the f levels of La, so the transitions from or to them are unreliable.", "The onsets share the error of HSE06's gap. In our tests on 150 semiconductors to which it gave 1 to 4 eV, HSE06 missed the measured gap by 0.3 eV on average, and was up to about 1 eV too narrow in ionic ones.", "The remaining notes are on the crystal's structure and ground state.", "In our tests on compounds of Rh, Ir, Pd, Pt or Au with oxygen or a halogen, the gap in r²SCAN+rVV10 was typically 30 to 50% narrower than HSE06's, which may itself be too wide.", "With spin–orbit coupling a gap in r²SCAN+rVV10 is usually too narrow, so it needn't be nearer the real one than the gap without."], "caution": "Some of these results are doubtful; see the notes after them.", "values": {"refractive_index_at_long_wavelengths": 2.06, "electronic_permittivity": 4.26, "refractive_index_at_589_nm": 2.46, "refractive_index_at_589_nm_by_polarisation": {"across c": 2.61, "along c": 2.14}, "birefringence_at_long_wavelengths": 0.012, "birefringence_at_589_nm": 0.466, "abbe_number": null, "onset_of_direct_absorption_at_1_per_μm_eV": 2.03, "onset_above_band_gap_eV": 0.0, "onset_of_direct_absorption_at_10_per_μm_eV": 2.44, "direct_absorption_at_589_nm_per_μm": 2.7, "efficiency_of_an_ideal_solar_cell_0.5_μm_thick_by_direct_absorption_percent": 21.7}, "structure": {"cell": {"a": 6.427, "c": 19.101}, "sites": [["La", "2a", 0, 0, 0.25], ["Au", "6f", 0.5, 0, 0], ["C", "12k", 0.3629, 0, 0.0927], ["O", "6g", 0.6132, 0, 0.25], ["N", "12k", 0.2809, 0, 0.1469], ["H", "12k", 0.4774, 0, 0.7092]], "relaxed_in": "r²SCAN+rVV10", "starting_structure": "a measured one from the Crystallography Open Database"}, "ground_state": {"method": "r²SCAN+rVV10", "program": "dft", "energy_above_hull_meV_per_atom": 268, "magnetic_order": "none"}, "notes_on_the_results": {"notes": ["Every transition is moved up by 0.47 eV, which without the coupling would make the least direct gap 2.34 eV, as in HSE06. The coupling narrows r²SCAN's least direct gap by 0.31 eV, to 1.56 eV, which the shift makes 2.03 eV. It narrows r²SCAN's band gap by 0.31 eV, and the same change turns the 2.34 eV in HSE06 into 2.03 eV.", "The absorption at 589 nm is rough: near that height above the edge, a sum on this k-mesh without the coupling is up to 30% off the converged absorption. The absorption that is given below without the coupling is the converged one.", "Some polarisation reaches 1 per μm at 2.03 eV, and at 2.98 eV all of them do, a spread of 0.94 eV. By axis, it is first reached at 2.03 eV across c and 2.98 eV along c.", "Up to 9 eV, the mean ε₂, smoothed by 0.1 eV, has peaks of 4.8 at 3.2 eV and 3.0 at 6.4 eV.", "Light of 589 nm lies above the direct gap, so the index there is the real part of a complex one, which we haven't tested and which can change fast with the wavelength. The mean index doesn't rise from 656 nm to 486, where it is 2.31 and 2.19, so it has no Abbe number.", "Sunlight (AM1.5G) offers 13.8 mA/cm² above the band gap of 2.03 eV, of which a film 500 nm thick on a mirror, with no reflection at its front, absorbs 13.6. With only the radiative loss of a perfect absorber with that gap, a film's efficiency would be 21.7%.", "Without the coupling, by the same functional and shift, absorption would reach 1 per μm at 2.34 eV, which is at its band gap of 2.34 eV; the spread between polarisations would be 0.83 eV; the index at 589 nm would be 2.28; a film's efficiency would be 15.6%.", "The remaining notes are on the crystal's structure and ground state.", "Its volume ends 5% smaller than in the measured structure from which it began.", "The ground state's band edges weren't searched for again with spin–orbit coupling, so its gap with that may be too wide."]}, "run_times": {"this_property": ["r²SCAN single point (50 atoms, 32 k-points): 21 s on 4 vCPUs (AMD EPYC).", "r²SCAN single point (50 atoms, 72 k-points): 17 s on 16 vCPUs (Intel Xeon).", "r²SCAN single point with band energies, 2 runs (50 atoms, 32 k-points): 16 s (bands at 3 k-points) and 22 s (bands at 40 k-points) on 16 vCPUs.", "HSE06 single point with band energies (50 atoms, 32 k-points, bands at 1 k-point): 44 s on 32 vCPUs (AMD EPYC).", "r²SCAN+SOC single point with band energies (50 atoms, 32 k-points, with a search for the band edges over many further k-points): 24 s on 16 vCPUs (AMD EPYC).", "r²SCAN+SOC single point with independent-particle optics (50 atoms, 32 k-points, 2,048-point k-mesh for the optics, 634 bands): 25 min on 16 vCPUs (Intel Xeon).", "r²SCAN single point with independent-particle optics, 2 runs (50 atoms, 317 bands): 94 s (50 k-points, k·p interpolation between the k-points) and 2.6 min (32 k-points, 2,048-point k-mesh for the optics) on 16 vCPUs.", "Together these used 8.4 vCPU-hours."]}}